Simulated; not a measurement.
{"formula": "ZrTi2N", "space_group": "Cmmm", "property": "vacancy", "of": {"defect": "Zr vacancy", "charge": 0}, "method": {"name": "r²SCAN supercell, relaxed in a fixed cell", "program": "dft", "known_error": "In 25 pure metals the vacancy's energy was 0.3 eV from the measured one on average and up to 1.1 eV off; no alloy or metallic compound was checked, and of magnetic compounds only two oxides, whose O vacancies were 0.3 and 0.9 eV too high."}, "notes": ["It is in a supercell of 48 atoms that repeats every 9.3 Å.", "In the compound the chemical potential of Zr is at most its element's, and wherever it is lower, the vacancy costs less by as much."], "structure": {"cell": {"a": 4.665, "b": 8.489, "c": 3.058}, "sites": [["Zr", "2a", 0, 0, 0], ["Ti", "4j", 0, 0.3394, 0.5], ["N", "2b", 0.5, 0, 0]], "relaxed_in": "r²SCAN", "starting_structure": "a calculated one, made by putting other elements into a structure from the Materials Project or the Crystallography Open Database and relaxing it with the learned potential PET-OMat"}, "values": {"formation_energy_with_its_atom_put_in_its_element_eV": 4.62, "the_same_with_no_atom_moved_eV": 4.81, "element_as": "ω-Zr (space group P6/mmm, lower in r²SCAN than its usual form)", "change_of_net_moment_muB": 0.0}, "ground_state": {"method": "r²SCAN", "program": "dft", "energy_above_hull_meV_per_atom": 0, "magnetic_order": "none"}, "notes_on_the_results": {"notes": ["Relaxing moves the nearest atoms: 2 N by 0.07 Å outwards.", "A learned potential (PET-OMat) gave DFT its first guess, and found no other low minimum by pushing the atoms around this vacancy."]}, "run_times": {"this_property": ["The learned potential PET-OMat, relaxations of a supercell with a vacancy (47 atoms, 1 defect position): 39 s on 16 vCPUs (AMD EPYC).", "r²SCAN relaxation in a fixed cell, 2 runs (3×3×3 k-mesh): 16 s (47 atoms, 4 steps) and 20 s (48 atoms, 5 steps) on 16 vCPUs (AMD EPYC).", "r²SCAN single point, 4 runs (47 atoms): from 10 s (3×3×3 k-mesh) to 62 s (240 k-points) on 16 vCPUs (AMD EPYC), summing to 2.2 min.", "r²SCAN single point, 2 runs (4 atoms): 6 s (324 k-points) and 15 s (2,880 k-points) on 4 vCPUs (AMD EPYC).", "Together these used 57 vCPU-minutes.", "Its runs, timed or not, include those on the perfect crystal, but not any shared ones behind its element's energy."]}}